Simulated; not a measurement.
{"formula": "Tl2HgUBr8", "space_group": "P2/m", "property": "effective masses", "method": {"name": "r²SCAN+U without spin–orbit coupling or phonons, as the bare bands' conductivity masses, averaged over each edge's carriers at 300 K", "program": "The DFT code and BoltzTraP2 26.3.1", "known_error": "We have no test on magnets or on bands as narrow as its electrons', whose masses depend strongly on the functional and the U, and whose real carriers often hop as small polarons."}, "notes": ["A carrier's mass is the harmonic mean over directions.", "The distance to the next band is the least at one k-point, among the states within 0.1 eV of the edge.", "A density-of-states mass is that of one band with both spins which would hold as many carriers.", "The moments are held in their order, which a real crystal may have lost at 300 K. Another order, even of nearly the same energy, can halve or double a heavy mass.", "Values are capped at 50 mₑ. A heavier mass is only rough, and the interpolation's noise can make it far too light.", "These masses can depend strongly on the U, and with the same U two codes differed by a quarter in one of our tests. Real carriers in such a crystal may hop as small polarons, which are left out.", "In reality an actinide's 5f bands are much changed by spin–orbit coupling and by correlation, which are left out, so the figures for any edge that is made of them are only a rough guide.", "Coordinates of k are in the reciprocal axes of the conventional cell.", "The remaining notes are on the crystal's structure and ground state.", "The ground state's moments on uranium are the spins alone, without the orbital moments that spin–orbit coupling brings. The real moments on uranium, and their order, may be quite different, or they may vanish.", "In our tests on UO₂, CeO₂ and CeF₃, the gap in r²SCAN+U was about 1 to 3 eV too narrow (against the measured gaps in Chen and Kaltsoyannis, J. Phys. Chem. C 126, 11426, 2022; Lukens et al., Chemical Science, 2023; and Itoh et al., Journal of Luminescence, 2009).", "r²SCAN+U can choose the wrong magnetic order, or give one to a crystal that really has none."], "caution": "Some of these results are doubtful; see the notes after them.", "values": {"electron_mass_mₑ": "over 50", "electron_masses_by_direction_mₑ": {"at 17° from a": 27, "at 17° from the normal to the ab plane": "over 50", "along b": "over 50"}, "electron_density_of_states_mass_mₑ": 12, "effective_density_of_conduction_states_at_300_K_per_cm3": 1.1e+21, "conduction_bottom_at": "zone-boundary point k = (0, 0.5, 0.5)", "distance_to_the_next_conduction_band_of_its_spin_eV": 0.3, "distance_to_the_conduction_bottom_of_the_other_spin_eV": 0.88, "hole_mass_mₑ": 2.3, "hole_masses_by_direction_mₑ": {"along b": 1.7, "at 8° from the normal to the ab plane": 2.1, "at 8° from a": 3.9}, "hole_density_of_states_mass_mₑ": 1.5, "effective_density_of_valence_states_at_300_K_per_cm3": 4.4e+19, "valence_top_at": "Γ", "distance_to_the_next_valence_band_of_its_spin_eV": 0.11, "distance_to_the_valence_top_of_the_other_spin_eV": 0.32}, "structure": {"cell": {"a": 6.962, "b": 9.452, "c": 7.15, "beta": 94.03}, "sites": [["Tl", "2i", 0, 0.2492, 0], ["Hg", "1g", 0.5, 0, 0.5], ["U", "1h", 0.5, 0.5, 0.5], ["Br", "2m", 0.3079, 0, 0.1985], ["Br", "2n", 0.2717, 0.5, 0.1563], ["Br", "4o", 0.2681, 0.2881, 0.6328]], "relaxed_in": "r²SCAN+U (U = 1 eV on uranium)", "starting_structure": "a calculated one from the Alexandria database"}, "ground_state": {"method": "r²SCAN+U", "program": "dft", "energy_above_hull_meV_per_atom": 40, "magnetic_order": "ferromagnetic", "kind_of_order_is_decided_in_this_method": false}, "notes_on_the_results": {"notes": ["The conduction band comes within 0.02 eV of its bottom at Γ too.", "Electrons, whose edge lies at the zone-boundary point k = (0, 0.5, 0.5): 27.4 mₑ at 17° from a, 170 at 17° from the normal to the ab plane and 2200 along b, with a harmonic mean of 70. Their band comes within 0.02 eV of that edge at Γ, where the gap counts as direct. Their density-of-states mass, that of one band with both spins which would hold as many carriers as all their valleys do, is 12.2 mₑ. At the edge's own wavevector, the next band of its spin lies 0.37 eV higher. Among the states within 0.1 eV of the edge, that vertical distance falls to about 0.30 eV. The other spin's edge lies about 0.88 eV higher.", "The gap of these bands, 1.54 eV, is well under HSE06's, 2.76, so their edges may be other states than the real ones, or have other shapes.", "The remaining notes are on the crystal's structure and ground state.", "The magnetic order is undecided, since the lowest states are too close to rank with confidence.", "The gap depends on the order: in r²SCAN+U and on the same k-points, another state, with opposed spins and no net moment, has a gap that is 0.10 eV wider."]}, "run_times": {"this_property": ["r²SCAN+U single point with band energies, 6 runs (12 atoms, 112 k-points, spin-polarised): from 46 s (bands at 1 k-point) to 2.1 min (bands at 320 k-points) on 16 vCPUs (Intel Xeon), summing to 8.2 min.", "BoltzTraP2, band interpolation and Boltzmann transport (12 atoms, 7 bands, 382 irreducible k-points): 5 s on 4 vCPUs (Intel Xeon).", "Together these used 2.2 vCPU-hours."]}}